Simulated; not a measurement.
{"formula": "Mg2Ni6C", "space_group": "P4/mmm", "property": "Bader charges", "method": {"name": "r²SCAN, with Bader's analysis of the density", "program": "our DFT code", "known_error": "In our tests on over 100 crystals, our DFT code's and VASP's mean charges of an element differed by 0.01 e in the median, and by about 0.3 e at most, in perchlorates, where our DFT code's match a calculation with all the electrons."}, "notes": ["Sites are numbered by element in the order of the structure's list, and are given only where an element's atoms differ by 0.05 e or more.", "A Bader charge is not an oxidation state: in a salt it's usually smaller, and in an alloy it also counts how the atoms share the space.", "Our own script averages the atoms' charges, and gives any maximum of the density on a bond between two like atoms of a non-metal or metalloid to those atoms.", "Electrons between the atoms, as in an electride, count as an atom's unless the density has a maximum there."], "caution": "The crystal's structure or ground state is in some doubt; see the notes after the results.", "structure": {"cell": {"a": 3.761, "c": 7.072}, "sites": [["Mg", "2g", 0, 0, 0.2597], ["Ni", "2e", 0, 0.5, 0.5], ["Ni", "2f", 0, 0.5, 0], ["Ni", "2h", 0.5, 0.5, 0.2637], ["C", "1c", 0.5, 0.5, 0]], "relaxed_in": "r²SCAN", "starting_structure": "a calculated one, made by putting other elements into a structure from the Materials Project or the Crystallography Open Database and relaxing it with the learned potential PET-OMat"}, "values": {"mean_charges_e": {"Mg": 1.59, "Ni": -0.35, "C": -1.06}, "charges_of_unlike_sites_e": {"Ni1": -0.6, "Ni2": -0.15, "Ni3": -0.31}, "mean_basin_volumes_Å3": {"Mg": 5.0, "Ni": 13.7, "C": 8.1}}, "ground_state": {"method": "r²SCAN", "program": "our DFT code", "energy_above_hull_meV_per_atom": 65, "magnetic_order": "antiferromagnetic"}, "notes_on_the_results": {"notes": ["The remaining notes are on the crystal's structure and ground state.", "The crystal lies 65 meV per atom above another structure of this formula, one from Alexandria in space group Fm-3m.", "DFT often gives a metal weak moments that the real one lacks, so this one's may not be real."]}, "run_times": {"this_property": ["Our DFT code, r²SCAN single point with Bader charges (18 atoms, 484 k-points, spin-polarised): 96 s on 16 vCPUs (AMD EPYC)."]}}